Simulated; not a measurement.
{"material": "amorphous SiO₂/largely crystalline HfO₂ with an oxide layer of 75% In and 25% Lu", "family": "dipole layers between amorphous silica and largely crystalline hafnia", "design": {"dopant": "In", "codopant": "Lu", "share": 25}, "added_cations_1e14_per_cm2": {"In": 5.44, "Lu": 1.81}, "method": "Learned potentials made this structure. NEP89 quenched the two films, and PET-MAD relaxed them, and then, with every mass set to 25 u, melted the middle of the stack at 5000 K, held it at 3200 K for 4.5 ps, cooled it to 1400 K in 9 ps and then to 100 K, and relaxed it. r²SCAN at 500 eV (PAW, Γ point, dipole correction) then relaxed it for up to 12 steps, towards 0.12 eV/Å. Atoms tagged 0 stayed where the potentials put them, and those tagged 2 moved as one body. The undoped stacks' and crystalline oxides' values were calculated beforehand in the DFT code, with the same PAW files. A threshold shift is the vacuum step of a blank, which is the same stack with a layer of HfO₂, less this stack's.", "check_against_measurements": "This method missed its check: for six elements, differences between mean shifts were 0.32 V off, where 0.25 was allowed and predicting no change gives 0.44. That supports a large change's direction, and not its size. The other quantities are unchecked. No measured shift was compared for In. No measured shift was compared for Lu.", "limits": "There is no silicon channel, gate metal or fixed charge, and the layer was put at the interface by hand. The potentials have no explicit long-range electrostatics. PET-MAD's energies favour large dipoles more than r²SCAN's do, so it probably exaggerates differences between layers. The slab's free faces can set its gap. The melt's height is fixed by an assumed volume for each oxide, which the added thickness mostly repeats.", "note": "This is one small glass. Its step scatters from glass to glass by 0.6 to 1.2 V, depending on the layer, so only the mean of many is a prediction. A state's shares are as the DFT code divides it among the atoms, and another division would give other shares.", "zero_of_the_shifts": "The blank only adds HfO₂ to HfO₂, which should shift nothing, yet its vacuum step lies 0.26 ± 0.05 V from that of the stack with no layer, for an unknown cause. So the zero of these shifts is unsure by about that much, and those from the blank were mostly more negative than the measured ones. This layer's mean shift is negative from the blank and positive from the stack with no layer, so the calculation doesn't show which way it moves a threshold.", "threshold_shift_of_all_cells_V": {"mean": -0.205, "standard_error": 0.072, "cells": 127, "mean_from_the_stack_with_no_layer": 0.057}, "r2SCAN": {"vacuum_step_hafnia_less_silica_eV": -1.446, "slab_gap_eV": 2.907, "highest_filled_state_shares": {"O": 0.84, "Si": 0.02, "Hf": 0.0, "In": 0.01, "Lu": 0.13}, "lowest_empty_state_shares": {"O": 0.53, "Si": 0.06, "Hf": 0.02, "In": 0.39, "Lu": 0.01}, "threshold_shift_V": -0.234, "largest_force_left_eV_per_angstrom": 0.288, "dopants": {"In": {"effective_coordination_number": 4.36, "oxygen_bond_angstrom": 2.099, "share_of_its_oxygens_on_Si": 0.5, "share_of_its_oxygens_on_Hf": 0.46}, "Lu": {"effective_coordination_number": 5.06, "oxygen_bond_angstrom": 2.186, "share_of_its_oxygens_on_Si": 0.45, "share_of_its_oxygens_on_Hf": 0.45}}, "Si_O_Si_bridges": 40, "oxygens_on_one_Si": 16, "O_O_bonds": 0}, "structure_from_the_learned_potentials": {"cell_angstrom": [10.5, 10.5, 29.0], "elements": "O O Si O O Si O Si Si O O O Si O O O O O O O O O O Si O O O O O Si Si O Si Si O O O O Si O O O O Si Si O Si Si Si O O Si Si O Si O O O Si O O O Si O Si O O Si O O O Si O O Hf O O O Hf O Hf O O O O O O Hf O O Hf O O O O O Hf O Hf O Hf O Hf O Hf Hf O Hf Hf Hf O Hf O O Hf O O Hf O Hf O Hf O O O O O O O O Hf Hf O Hf O O O O Hf O Hf O O O In O O In O O O In O In O O In O O Lu O In Lu O", "tags": "10111001000001111011110001100110010111100010001010000010110100100001101012122121121112211211112112221122221222212121212211221221111211122221121211111111111111111111", "positions_angstrom": [[7.092, 7.537, 11.649], [4.267, 9.809, 8.848], [1.633, 10.371, 12.256], [7.639, 3.668, 15.33], [9.658, 3.332, 13.617], [1.011, 0.326, 6.801], [6.202, 9.382, 6.928], [7.503, 0.413, 12.023], [4.406, 6.244, 7.27], [1.91, 1.123, 5.699], [3.037, 5.492, 7.66], [6.726, 3.792, 5.24], [10.164, 8.204, 6.688], [0.957, 6.248, 10.19], [8.329, 10.459, 13.281], [9.905, 8.428, 15.433], [8.658, 4.392, 11.025], [7.624, 4.59, 7.658], [1.948, 9.852, 10.696], [5.86, 0.409, 12.296], [0.791, 9.271, 13.137], [3.277, 1.413, 9.932], [8.337, 10.475, 7.918], [10.288, 6.881, 9.23], [7.386, 8.302, 8.967], [1.831, 3.928, 9.38], [7.946, 9.887, 10.831], [5.408, 3.419, 7.522], [9.9, 5.67, 8.224], [0.469, 8.017, 14.198], [6.174, 7.098, 12.922], [10.489, 1.35, 7.506], [3.357, 1.663, 6.226], [1.611, 4.839, 10.683], [8.288, 2.269, 6.586], [0.744, 3.973, 11.782], [2.994, 5.165, 11.43], [3.516, 5.051, 14.127], [7.917, 8.309, 10.488], [9.252, 4.658, 5.736], [2.946, 2.609, 7.507], [0.332, 9.541, 6.075], [10.379, 6.726, 13.419], [2.288, 4.052, 7.835], [7.985, 3.82, 6.268], [8.599, 2.178, 9.222], [7.949, 3.067, 10.444], [4.647, 9.438, 7.307], [2.815, 10.461, 9.395], [0.233, 6.815, 6.053], [1.908, 10.267, 8.025], [6.268, 4.406, 8.511], [8.918, 1.454, 7.825], [4.84, 5.424, 5.904], [0.63, 2.78, 12.919], [10.433, 8.205, 8.302], [1.877, 7.788, 14.955], [6.489, 3.646, 9.909], [7.622, 9.087, 7.581], [9.259, 7.377, 10.415], [4.16, 0.255, 6.454], [5.475, 5.844, 8.478], [9.219, 3.133, 15.246], [4.175, 7.852, 7.06], [10.364, 5.351, 6.691], [8.543, 8.26, 6.529], [1.026, 4.237, 6.834], [4.061, 4.859, 12.601], [4.549, 3.319, 12.626], [4.233, 2.712, 5.31], [7.735, 1.967, 11.599], [5.255, 3.833, 5.925], [0.179, 6.106, 18.155], [6.877, 0.711, 23.7], [7.221, 2.477, 19.575], [6.88, 4.211, 23.71], [1.626, 0.709, 23.7], [5.746, 0.696, 20.134], [2.921, 9.452, 23.331], [3.359, 9.259, 18.351], [7.155, 5.99, 19.687], [9.647, 2.459, 21.941], [6.005, 2.06, 18.034], [10.044, 4.159, 16.156], [8.261, 0.673, 19.824], [9.318, 7.711, 23.752], [6.925, 5.958, 21.748], [4.311, 4.392, 18.308], [5.261, 4.102, 16.306], [6.922, 9.461, 21.743], [1.638, 5.905, 19.617], [0.541, 0.713, 20.088], [0.944, 7.732, 20.159], [5.784, 7.726, 20.023], [6.926, 2.468, 21.746], [8.143, 6.498, 16.817], [9.938, 4.043, 18.156], [1.674, 5.955, 21.748], [2.924, 2.455, 23.334], [6.878, 7.712, 23.701], [7.273, 9.476, 19.517], [8.328, 4.434, 19.475], [8.173, 9.458, 23.326], [4.394, 9.454, 21.941], [0.26, 0.709, 22.226], [8.174, 2.457, 23.33], [4.963, 7.088, 16.198], [8.174, 5.958, 23.333], [2.922, 5.953, 23.336], [0.259, 7.708, 22.227], [4.067, 7.705, 23.758], [4.514, 0.642, 18.563], [4.072, 4.203, 23.76], [8.602, 2.496, 18.06], [5.508, 7.705, 22.23], [0.452, 9.389, 18.068], [4.396, 5.956, 21.947], [9.553, 7.819, 17.523], [1.625, 7.705, 23.703], [0.262, 4.208, 22.231], [5.765, 4.157, 20.023], [1.722, 9.552, 19.607], [9.318, 0.706, 23.752], [9.645, 9.459, 21.935], [5.925, 5.862, 18.102], [4.066, 0.7, 23.754], [1.676, 2.465, 21.747], [4.331, 1.423, 15.308], [0.482, 4.18, 20.038], [2.774, 4.748, 16.891], [4.79, 7.793, 18.16], [5.513, 4.208, 22.234], [3.37, 6.484, 18.724], [1.973, 2.448, 19.628], [0.71, 2.433, 18.079], [4.398, 2.458, 21.947], [1.672, 9.456, 21.744], [9.321, 4.206, 23.754], [5.507, 0.706, 22.228], [8.355, 7.657, 19.34], [6.598, 5.676, 15.943], [1.629, 4.208, 23.709], [8.46, 9.601, 17.592], [9.646, 5.958, 21.944], [9.79, 0.746, 18.253], [3.124, 0.218, 12.883], [2.96, 4.237, 19.814], [9.064, 5.405, 12.709], [9.375, 1.578, 15.647], [6.584, 0.165, 15.457], [0.731, 1.285, 12.234], [6.25, 2.158, 15.953], [3.036, 0.712, 19.923], [4.97, 10.233, 14.156], [5.409, 8.281, 13.652], [5.213, 5.946, 12.322], [3.037, 6.37, 15.641], [1.662, 2.835, 14.108], [5.856, 9.553, 18.089], [8.586, 10.199, 15.272], [7.187, 6.23, 13.958], [4.264, 1.597, 11.645], [3.207, 3.211, 15.375], [3.504, 2.428, 18.087]]}, "structure_after_r2SCAN": {"cell_angstrom": [10.5, 10.5, 29.0], "elements": "O O Si O O Si O Si Si O O O Si O O O O O O O O O O Si O O O O O Si Si O Si Si O O O O Si O O O O Si Si O Si Si Si O O Si Si O Si O O O Si O O O Si O Si O O Si O O O Si O O Hf O O O Hf O Hf O O O O O O Hf O O Hf O O O O O Hf O Hf O Hf O Hf O Hf Hf O Hf Hf Hf O Hf O O Hf O O Hf O Hf O Hf O O O O O O O O Hf Hf O Hf O O O O Hf O Hf O O O In O O In O O O In O In O O In O O Lu O In Lu O", "tags": "10111001000001111011110001100110010111100010001010000010110100100001101012122121121112211211112112221122221222212121212211221221111211122221121211111111111111111111", "positions_angstrom": [[6.956, 7.624, 11.519], [4.267, 9.809, 8.848], [1.806, 10.474, 12.136], [7.986, 3.899, 15.165], [9.804, 3.343, 13.369], [1.011, 0.326, 6.801], [6.202, 9.382, 6.928], [7.625, 0.459, 11.916], [4.406, 6.244, 7.27], [1.91, 1.123, 5.699], [3.037, 5.492, 7.66], [6.726, 3.792, 5.24], [10.164, 8.204, 6.688], [1.001, 6.284, 10.179], [8.542, 10.4, 13.067], [10.13, 8.558, 15.154], [8.778, 4.449, 10.843], [7.624, 4.59, 7.658], [2.062, 9.849, 10.632], [5.981, 0.479, 12.142], [1.067, 9.362, 13.046], [3.314, 1.469, 9.845], [8.337, 10.475, 7.918], [10.288, 6.881, 9.23], [7.386, 8.302, 8.967], [1.903, 3.954, 9.392], [8.018, 9.943, 10.696], [5.408, 3.419, 7.522], [9.9, 5.67, 8.224], [0.755, 8.083, 14.037], [6.245, 7.283, 12.94], [10.489, 1.35, 7.506], [3.357, 1.663, 6.226], [1.784, 4.927, 10.654], [8.288, 2.269, 6.586], [0.925, 4.089, 11.772], [3.184, 5.23, 11.378], [3.377, 4.838, 14.101], [7.918, 8.35, 10.467], [9.252, 4.658, 5.736], [2.946, 2.609, 7.507], [0.332, 9.541, 6.075], [10.706, 6.798, 13.217], [2.288, 4.052, 7.835], [7.985, 3.82, 6.268], [8.599, 2.178, 9.222], [8.008, 3.108, 10.417], [4.647, 9.438, 7.307], [2.854, 10.5, 9.352], [0.233, 6.815, 6.053], [1.908, 10.267, 8.025], [6.268, 4.406, 8.511], [8.918, 1.454, 7.825], [4.84, 5.424, 5.904], [0.785, 2.77, 12.791], [10.433, 8.205, 8.302], [2.083, 7.786, 14.903], [6.511, 3.649, 9.914], [7.622, 9.087, 7.581], [9.255, 7.355, 10.441], [4.16, 0.255, 6.454], [5.475, 5.844, 8.478], [9.502, 3.231, 15.006], [4.175, 7.852, 7.06], [10.364, 5.351, 6.691], [8.543, 8.26, 6.529], [1.026, 4.237, 6.834], [4.139, 4.853, 12.658], [4.822, 3.401, 12.489], [4.233, 2.712, 5.31], [7.864, 2.048, 11.612], [5.255, 3.833, 5.925], [0.674, 6.319, 17.757], [7.526, 0.902, 23.208], [7.81, 2.672, 19.106], [7.53, 4.401, 23.218], [2.275, 0.9, 23.209], [6.336, 0.866, 19.615], [3.571, 9.642, 22.84], [3.909, 9.44, 17.843], [7.87, 6.304, 19.184], [10.297, 2.65, 21.449], [6.628, 2.246, 17.546], [10.514, 4.256, 15.728], [8.872, 0.895, 19.402], [9.968, 7.902, 23.261], [7.575, 6.148, 21.257], [4.909, 4.667, 18.095], [5.564, 4.427, 16.027], [7.571, 9.652, 21.251], [2.266, 6.064, 19.104], [1.164, 0.948, 19.574], [1.57, 7.917, 19.645], [6.445, 7.97, 19.563], [7.576, 2.658, 21.255], [8.644, 6.631, 16.706], [10.524, 4.292, 17.74], [2.323, 6.146, 21.257], [3.573, 2.646, 22.842], [7.527, 7.903, 23.21], [7.834, 9.738, 19.079], [8.911, 4.653, 19.027], [8.823, 9.648, 22.835], [5.043, 9.644, 21.449], [0.909, 0.9, 21.735], [8.824, 2.648, 22.839], [5.346, 7.184, 15.883], [8.824, 6.148, 22.842], [3.572, 6.143, 22.844], [0.908, 7.898, 21.736], [4.717, 7.896, 23.267], [5.096, 0.851, 17.993], [4.721, 4.394, 23.269], [9.298, 2.703, 17.723], [6.158, 7.896, 21.739], [1.023, 9.617, 17.587], [5.046, 6.146, 21.456], [10.134, 8.015, 17.193], [2.275, 7.895, 23.212], [0.912, 4.399, 21.739], [6.362, 4.294, 19.576], [2.324, 9.744, 19.11], [9.968, 0.896, 23.26], [10.295, 9.65, 21.443], [6.471, 6.093, 17.766], [4.716, 0.89, 23.262], [2.326, 2.656, 21.255], [4.328, 1.455, 15.513], [1.1, 4.305, 19.524], [2.99, 5.058, 16.966], [5.351, 8.013, 17.749], [6.162, 4.398, 21.743], [4.061, 6.718, 18.539], [2.596, 2.648, 19.175], [1.444, 2.646, 17.436], [5.048, 2.648, 21.455], [2.322, 9.647, 21.253], [9.971, 4.397, 23.262], [6.157, 0.896, 21.737], [9.035, 7.956, 19.043], [7.094, 5.829, 15.717], [2.279, 4.398, 23.217], [8.977, 9.802, 17.26], [10.296, 6.149, 21.453], [10.383, 0.937, 17.779], [3.283, 0.402, 12.73], [3.568, 4.42, 19.568], [9.5, 5.491, 12.374], [9.646, 1.667, 15.382], [6.754, 0.617, 14.992], [0.861, 1.343, 11.996], [6.294, 2.536, 15.494], [3.647, 0.892, 19.384], [4.983, 10.456, 14.035], [5.526, 8.536, 13.598], [5.201, 6.069, 12.701], [3.439, 6.412, 15.411], [1.764, 2.652, 14.013], [6.423, 9.743, 17.579], [8.694, 10.332, 15.087], [7.442, 6.563, 13.848], [4.464, 1.725, 11.445], [2.879, 3.126, 15.697], [4.118, 2.738, 17.749]]}, "run_times": ["melt and quench of 2 cells with the learned potential PET-MAD, 64 runs (164 atoms): 2,206 to 5,253 s each on 4 vCPUs (AMD EPYC, Intel Xeon).", "r²SCAN relaxation, 128 runs (164 atoms): 121 to 874 s each on 16 vCPUs (AMD EPYC, Intel Xeon).", "HSE06 single point, 4 runs (164 atoms): 380 to 559 s each on 16 vCPUs (AMD EPYC)."]}